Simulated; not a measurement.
{"formula": "ScCo3Si7", "space_group": "R-3c", "property": "relaxed structure and formation energy", "method": {"name": "r²SCAN", "program": "dft", "known_error": "On alloys and other crystals with few anions or none in our tests, it missed measured formation enthalpies by 0.05 eV per atom and volumes by 1.5% on average. Its competing phases and elements may have used any of our builds. Put on one zero, their energies agreed within 0.13 meV per atom in nine of ten, but about one magnetic run in fifty ended in another state."}, "notes": ["A learned potential took the relaxation's first steps, and DFT finished it. No distortion of lower symmetry was looked for, except any that an order of spins or orbitals brings, so the crystal may be unstable against one.", "The hull is built from a list of measured and predicted phases of these elements, in the same method. Most of those were relaxed by a learned potential and then loosely by DFT, which in a few left the potential's cell as it was.", "In our tests the cohesive energies of 22 transition metals missed by 0.4 eV per atom on average, and a compound carries its elements' errors in proportion.", "The states at the Fermi level are averaged over about 0.1 eV.", "A label such as Si1 counts that element's sites, in the structure's order.", "The formation energy is relative to hcp Sc (ferromagnetic in r²SCAN, unlike the real metal; the moments lower that metal by about 40 meV per Sc atom), ferromagnetic fcc Co (lower in r²SCAN than its usual form) and diamond Si.", "Our list of phases has no other structure of this formula, so none was compared.", "r²SCAN puts the magnetic metals Cr, Fe and Co too low in energy beside many of their compounds, so one that has been made can seem unstable, most of all where that element is among its competing phases. In our tests, the formation energies of CoSb, Co₂P, Zr₂Co, HfCo₂, FeGe, FeSi and Cr₃Si lay about 0.1 to 0.2 eV per atom above measured ones, but those of Pt's alloys with Cr or Fe (CrPt₃, FePt, FePt₃ and Fe₃Pt) lay about as far below."], "values": {"formation_energy_eV_per_atom": -0.452, "energy_above_hull_meV_per_atom": 35, "cohesive_energy_eV_per_atom": 5.08, "band_gap_eV": 0.0, "states_at_fermi_level_per_eV_per_atom": 0.16, "unenhanced_sommerfeld_coefficient_mJ_per_K2_per_mol_of_atoms": 0.37, "density_g_per_cm3": 4.97, "volume_Å3_per_atom": 12.72, "magnetic_order": "none", "dimensions_of_bonding": 3, "is_polar": false, "nearest_neighbours_Å": {"Co–Si": 2.29, "Sc–Co": 2.89}, "neighbours": {"Sc": "6 Co at 2.89 Å and 12 Si (6 at 2.96 and 6 at 2.97 Å)", "Co": "7 Si at 2.29 to 2.38 Å and 2 Sc at 2.89 Å", "Si1": "3 Co at 2.32 Å and 6 Si at 2.58 Å", "Si2": "3 Co (1 at 2.29, 1 at 2.31 and 1 at 2.38 Å), 5 Si at 2.52 to 2.59 Å and 2 Sc at 2.96 and 2.97 Å"}, "shortest_distances_of_other_pairs_Å": {"Co–Co": 3.9}, "lowest_mixture_of_other_formulas": [{"formula": "CoSi2", "space_group": "Fm-3m", "share_of_atoms": 0.818, "formation_energy_eV_per_atom": -0.401, "structure_is_from": "the Materials Project"}, {"formula": "ScSi", "space_group": "Cmcm", "share_of_atoms": 0.182, "formation_energy_eV_per_atom": -0.87, "structure_is_from": "the Materials Project"}], "energy_above_that_mixture_meV_per_atom": 35}, "structure": {"cell": {"a": 7.188, "c": 18.761}, "sites": [["Sc", "6b", 0, 0, 0], ["Co", "18e", 0.3227, 0, 0.25], ["Si", "6a", 0, 0, 0.25], ["Si", "36f", 0.0127, 0.2102, 0.1367]], "relaxed_in": "r²SCAN", "before_relaxation": {"source": "a calculated one from the Alexandria database", "space_group": "R-3c", "cell": {"a": 7.242, "c": 18.9}, "sites": [["Sc", "6b", 0, 0, 0], ["Co", "18e", 0.3222, 0, 0.25], ["Si", "6a", 0, 0, 0.25], ["Si", "36f", 0.013, 0.2115, 0.1366]]}}, "notes_on_the_results": {"notes": ["The relaxed crystal is itself among the listed phases, one built by analogy.", "No lower state came from starting with parallel spins."]}, "run_times": {"relaxation_and_ground_state": ["The learned potential PET-OMat, first guess at the structure, which DFT may not use (22 atoms): 8 s on 4 vCPUs (AMD EPYC).", "r²SCAN single point, 2 runs (22 atoms): 12 s (5×5×5 k-mesh, light settings) and 23 s (50 k-points, spin-polarised) on 4 vCPUs (AMD EPYC).", "r²SCAN single point, 3 runs (22 atoms): from 8 s (5×5×5 k-mesh, spin-polarised, light settings) to 11 s (7×7×7 k-mesh) on 16 vCPUs (AMD EPYC), summing to 29 s.", "r²SCAN relaxation (22 atoms, 162 k-points, 6 steps): 12 s on 16 vCPUs (AMD EPYC).", "r²SCAN single point with band energies (22 atoms, 196 k-points, bands at 101 k-points): 21 s on 16 vCPUs (AMD EPYC).", "Together these used 19 vCPU-minutes."]}}